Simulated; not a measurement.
{"formula": "Sr2MgRhO6", "space_group": "I4/m", "property": "surface energy and band edges", "of": {"face": "(0 0 1)", "terminations": ["Sr2O2, with MgRhO4 at 1.98 Å beneath it as cut", "MgRhO4, with Sr2O2 at 1.98 Å beneath it as cut"]}, "method": {"name": "r²SCAN on a slab, with HSE06 for the band edges that are marked so", "program": "dft", "known_error": "Magnets with a gap are untested, and on ten faces of other crystals ionisation energies were on average 0.8 eV too low in r²SCAN and 0.4 eV off in HSE06, and up to 1.7 and 1.1 too low."}, "notes": ["The slab was started in the crystal's magnetic order, and no other was tried at the face.", "The band edges given are the crystal's own.", "The surface stress is rough: in our test on one face of a metal, it went from 0.8 to 1.9 N/m with the mesh and the thickness.", "The moments are sizes, for each element's outermost atoms, however deep those lie. Each is within a sphere whose radius is about 0.4 of its atom's shortest bond, so a change in that bond at the face changes the value by that alone.", "The cut breaks 26.1 Sr–O (2.60 to 2.98 Å), 3.3 Mg–O (2.04 Å) and 3.3 Rh–O (1.92 Å) bonds per nm², for the two new faces together.", "The slab's two sides differ, so its energy and stress are their means, and any pair of numbers is in the order of the terminations.", "The slab's atoms weren't shaken in DFT, so any distortion that orders the orbitals at the face may have been missed. In our tests with a U on six faces whose ions have a choice of orbitals, shaking lowered two surface energies, by 12 and 23%.", "The slab is bare and stoichiometric. A learned potential (PET-OMat) chose its cut and starting positions, from which r²SCAN relaxed it, with its middle held. A reconstruction may have been missed.", "The remaining notes are on the crystal's structure and ground state.", "r²SCAN can choose the wrong magnetic order, or give one to a crystal that really has none."], "caution": "Some of these results are doubtful; see the notes after them.", "values": {"mean_surface_energy_J_per_m2": 1.22, "ionisation_energy_eV": [4.51, 5.8], "electron_affinity_eV": [4.22, 5.51], "ionisation_energy_hse06_eV": [5.3, 6.72], "electron_affinity_hse06_eV": [4.29, 5.71], "work_function_eV": [4.17, 5.46], "mean_tensile_surface_stress_averaged_over_directions_N_per_m": 1.4, "outer_atoms_move_out_from_slab_middle_A": [{"O": 0.05, "Sr": -0.2}, {"O": -0.03, "Mg": -0.01, "Rh": -0.13}], "moment_within_spheres_of_topmost_atoms_μB": [{"Rh": 1.15}, {"Rh": 1.03}], "their_moment_within_spheres_in_the_crystal_μB": [{"Rh": 1.21}, {"Rh": 1.21}]}, "structure": {"cell": {"a": 5.534, "c": 7.922}, "sites": [["Sr", "4d", 0, 0.5, 0.25], ["Mg", "2a", 0, 0, 0], ["Rh", "2b", 0, 0, 0.5], ["O", "4e", 0, 0, 0.2576], ["O", "8h", 0.2241, 0.2914, 0]], "relaxed_in": "r²SCAN", "starting_structure": "a calculated one from the Alexandria database", "slab": {"atoms": 120, "thickness_A": 23.8, "surface_cell": {"a": 7.83, "b": 7.83, "gamma": 90.0}}}, "ground_state": {"method": "r²SCAN", "program": "dft", "energy_above_hull_meV_per_atom": 0, "magnetic_order": "antiferromagnetic"}, "notes_on_the_results": {"notes": ["The slab has no gap. That may be because its faces have states of their own or charge passes between them, but also because its d or f electrons have filled other orbitals than in the crystal, so all its values are doubtful.", "HSE06 was run on a mesh that is coarse for a slab with no gap, so its band edges are less sure.", "The remaining notes are on the crystal's structure and ground state.", "The crystal's relaxation began in space group P2_1/c with 20 atoms in the primitive cell, and ended within 0.03 Å of the higher symmetry of space group I4/m.", "Without a U, the gap in r²SCAN of a compound with moments on an open d shell can be several times too narrow.", "The ground state leaves out spin–orbit coupling, which is strong on Rh, and can change or remove the moments, and with them the order and any gap."]}, "run_times": {"this_property": ["The learned potential PET-OMat, first guess at the structure, which DFT may not use (40 atoms): 9 s on 4 vCPUs (AMD EPYC).", "The learned potential PET-OMat, screening and relaxations of candidate slabs, 5 runs: from 12 s (at most 96 atoms) to 8.2 min (at most 200 atoms, 5 faces) on 16 vCPUs, summing to 16 min.", "r²SCAN single point, 18 runs (spin-polarised): from 33 s (40 atoms, 80 k-points) to 31 min (120 atoms, 49 k-points, cell with vacuum) on 16 vCPUs, summing to 2.5 h.", "r²SCAN single point, 2 runs (120 atoms, 49 k-points, spin-polarised, cell with vacuum): 11 to 13 min each on 32 vCPUs (Intel Xeon).", "r²SCAN relaxation in a fixed cell, 8 runs (spin-polarised, cell with vacuum): from 2.9 min (80 atoms, 9 k-points, 6 steps) to 16 min (120 atoms, 25 k-points, 4 steps) on 16 vCPUs (Intel Xeon), summing to 63 min.", "HSE06 single point with band energies (20 atoms, 32 k-points, bands at 3 k-points, spin-polarised): 41 s on 16 vCPUs (AMD EPYC).", "r²SCAN single point with band energies, 4 runs (spin-polarised): from 10 s (20 atoms, 32 k-points, bands at 1 k-point) to 64 min (120 atoms, 49 k-points, bands at 20 k-points, cell with vacuum) on 16 vCPUs (Intel Xeon), summing to 97 min.", "HSE06 single point, 3 runs (spin-polarised, cell with vacuum): from 7.2 min (80 atoms, 9 k-points) to 51 min (120 atoms, 4 k-points) on 16 vCPUs, summing to 77 min.", "Together these used 120 vCPU-hours.", "These runs were for 4 cuts of its faces together."]}}